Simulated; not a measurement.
{"formula": "CsLiSO4", "space_group": "Pnma", "property": "point defect", "of": {"defect": "Cl on O's site", "site": ["O", "4c", 0.0391, 0.25, 0.5783]}, "method": {"name": "r²SCAN supercell at one k-point, searched from several starting structures in PBEsol, corrected for its size, and set against HSE06's band edges", "program": "VASP 6.6.1, with our DFT code for the band edges and the permittivity, and pydefect 0.10.1 for the correction"}, "notes": ["Only the nearest neighbours are listed, so longer bonds may be left out.", "The remaining notes are on the crystal's structure and ground state.", "The gap in r²SCAN is typically 20 to 30% too narrow, by our tests."], "caution": "Some of these results are doubtful; see the notes after them.", "structure": {"cell": {"a": 8.659, "b": 5.456, "c": 9.567}, "sites": [["Cs", "4c", 0.0034, 0.25, 0.2184], ["Li", "4c", 0.3204, 0.25, 0.9171], ["S", "4c", 0.2091, 0.25, 0.5798], ["O", "4c", 0.0391, 0.25, 0.5783], ["O", "4c", 0.2653, 0.25, 0.7255], ["O", "8d", 0.2316, 0.5291, 0.0071]], "relaxed_in": "r²SCAN", "starting_structure": "a measured one from the Crystallography Open Database"}, "values": {"stable_charges": null, "transition_levels": null, "formation_energy_with_fermi_level_at_valence_band_top_eV": null, "formation_energy_with_fermi_level_in_mid_gap_eV": null}, "ground_state": {"method": "r²SCAN", "program": "our DFT code", "energy_above_hull_meV_per_atom": 0, "magnetic_order": "none"}, "notes_on_the_results": {"notes": ["The perfect crystal gains by a distortion that a defect or a carrier set off in another calculation, so it is probably unstable at 0 K, and these numbers are for the undistorted form.", "Charges from +1 to −1 were calculated, in a supercell of 56 atoms whose images lie 10.2 Å apart. There, at one mean-value k-point, away from Γ, VASP relaxed eleven defect structures with PBEsol, and then, with r²SCAN, the best at each charge that the defect held. A relaxation stops, often at its first step in the second functional, once it is predicted to gain under 4 meV more in the first or 8 meV in the second, and that gain is counted. One that runs out of steps may have up to 50 meV left. The size correction (after Kumagai and Oba) uses a static permittivity taken as 6.2 to 8.7 by axis. In our DFT code's perturbation theory with r²SCAN a polar vibration is imaginary, at 39i cm⁻¹, so the crystal has no static permittivity of its own, and that vibration is taken as real and very soft. Of three sites it is on the one that is lowest at a charge of +1, by 0.08 and 0.39 eV in PBEsol. Its other charges were started only there, and on another site its levels may differ.", "The band edges are HSE06's, by our DFT code, 7.1 eV apart. Aligned by the mean electrostatic potential, HSE06's valence-band top lies 0.84 eV below r²SCAN's, and its conduction-band bottom 0.18 eV above r²SCAN's, whose gap is 6.11 eV with the supercell's settings. Unless it is said below, a deep level stays put while those edges move, so its depth changes by that edge's shift.", "The defect's levels aren't settled, since at a charge of 0 and −1 the whole cell rearranged. Started from the same rearrangement, the perfect supercell gains nothing that matters in PBEsol, so the rearrangement is the defect's own, and reaches too far for this cell.", "The study goes on without counting those runs of the defect, so none of the numbers below is settled. That leaves no calculated state at a charge of 0 and −1, though one there may be stable. It may lie far lower, so any formation energy below may be far too high, and any charge beyond those that were calculated is a guess. As the Fermi level rises through the gap, the defect's charge goes from +1 to 0. (+1/0) isn't settled: at a charge of 0, a state that holds its electron may be missing. It isn't known whether the defect can turn negative.", "At a charge of +1, it has 1 S at 2.07 Å and 1 Li at 2.61 Å, where O had 1 S at 1.47 Å and 1 Li at 1.89 Å, and lies 0.7 Å off the site, and one O atom has moved 0.7 Å away from the defect's site.", "Formation energy, not settled: 2.61 eV with the Fermi level in mid-gap (−0.95 eV at the valence-band top and 6.03 eV or less at the conduction-band bottom), under the conditions of growth that favour the defect most, with chemical potentials, counted from the elements at 0 K, of −1.20 eV for Cl and −1.98 eV for O, in equilibrium with Cl₂ gas at 1000 K and 1 bar, elemental S, solid Li₂SO₄ from the Materials Project and solid CsCl from the Materials Project. Where the energy is below zero, the defect would form until it had moved the Fermi level.", "At a charge of 0 and −1 at least one starting structure didn't settle, or rearranged the whole cell, and is left out. Not every starting structure settled in the search for a distortion that traps an electron at a charge of +1, so a lower state at a charge of 0 may have been missed.", "These further numbers aren't settled. States at a charge of 0 and −1 aren't counted, since the whole cell rearranged. If they are counted, then by r²SCAN's own states, at +1, 0 and −1, (+1/0) lies 3.18 eV above the valence-band top, and (0/−1) lies 3.29 eV above the valence-band top. The formation energy in mid-gap is then 1.96 eV, under the conditions of growth that favour the defect most.", "Another form of this crystal is 1 meV per atom lower, so this one may be unstable to a distortion that this supercell can't hold."], "on_the_method": {"known_error": "Twenty donors' levels were 0.15 eV from measured ones on average, but the seven deeper than 0.1 eV were 0.4 off and the worst 1.4; formation energies were 0.5 eV off for Schottky and Frenkel pairs, nearly all in halides, and a like calculation of neutral oxygen vacancies was 0.8 eV off."}}, "run_times": {"this_property": ["Our DFT code, r²SCAN single point (28 atoms, 24 k-points): 15 s on 4 vCPUs (AMD EPYC).", "Our DFT code, HSE06 single point (28 atoms, 18 k-points): 75 s on 16 vCPUs (AMD EPYC).", "Our DFT code, r²SCAN single point with band energies (28 atoms, 54 k-points, bands at 4 k-points): 20 s on 4 vCPUs (AMD EPYC).", "Our DFT code, r²SCAN DFPT Γ-point phonons, permittivity and Born charges with their ground state (28 atoms, 24 k-points, further k-points of its own for the field's response): 76 s on 16 vCPUs (AMD EPYC).", "pydefect, finite-size charge corrections, 14 runs: 2 to 3 s each on 4 vCPUs (AMD EPYC), summing to 34 s.", "Its runs, timed or not, include those on the perfect crystal, and any on an element, but not those behind its hull of competing phases."]}}